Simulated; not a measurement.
{"formula": "YRh2Sn", "space_group": "P4/mmm", "property": "Mössbauer parameters", "of": {"nucleus": "119Sn"}, "method": {"name": "r²SCAN", "program": "dft", "known_error": "In our tests its isomer shifts missed 27 measured ones by 0.12 mm/s on average, and its splittings were typically a quarter off, and too large for tin(II)."}, "notes": ["The parameters are for atoms at rest. Velocities are for the γ ray of 23.87 keV. The splitting has the sign of eQVzz, for the excited level's tabulated quadrupole moment Q of −132 mb (Stone, IAEA, INDC(NDS)-0833, 2021).", "The isomer shift is against CaSnO₃ or SnO₂, from the density at the nucleus by a straight line that is fitted to the measured shifts of 27 sites. How well it ranks similar crystals hasn't been tested.", "Spin–orbit coupling is left out, which can move the gradients at and beside Sn. In our tests it moved some heavy elements' by next to nothing, and Bi's in Bi₂Se₃ by over half."], "caution": "The crystal's structure or ground state is in some doubt; see the notes after the results.", "structure": {"cell": {"a": 4.475, "c": 3.614}, "sites": [["Y", "1a", 0, 0, 0], ["Rh", "2e", 0, 0.5, 0.5], ["Sn", "1c", 0.5, 0.5, 0]], "relaxed_in": "r²SCAN", "starting_structure": "a calculated one from the Open Quantum Materials Database"}, "values": {"sites": {"Sn": {"isomer_shift_mm_per_s": 1.59, "quadrupole_splitting_mm_per_s": -0.79, "Vzz_1e21_V_per_m2": 9.56, "asymmetry": 0, "Vzz_axis": "along c"}}}, "ground_state": {"method": "r²SCAN", "program": "dft", "energy_above_hull_meV_per_atom": 42, "magnetic_order": "none"}, "notes_on_the_results": {"notes": ["By Löwdin's projections, Sn's valence shell holds 1.31 s and 2.80 p electrons, of which the p orbital along the axis of Vzz holds 0.84 electrons, and the two across it 0.98 each on average. These counts move charge from anions to cations, so they compare only between sites with like neighbours, and to about 0.03 electron. In our tests an imbalance of under 0.2 electron followed the gradient poorly. In a few test crystals an s electron was worth about +3.6 mm/s of shift, and a p electron −0.4.", "The remaining notes are on the crystal's structure and ground state.", "The crystal lies 42 meV per atom above another structure of this formula, one from OQMD in space group I4/mmm."]}, "run_times": {"this_property": ["r²SCAN single point with electric field gradients (4 atoms, 13,608 k-points): 22 s on 16 vCPUs (Intel Xeon).", "r²SCAN single point with electric field gradients (4 atoms, 5,184 k-points): 39 s on 4 vCPUs (Intel Xeon).", "r²SCAN single point (4 atoms, 2,904 k-points): 21 s on 4 vCPUs (AMD EPYC).", "Together these used 9.9 vCPU-minutes."]}}